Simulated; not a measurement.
{"formula": "TiSnSe2", "space_group": "P6_3/mmc", "property": "Bader charges", "method": {"name": "r²SCAN, with Bader's analysis of the density", "program": "our DFT code", "known_error": "In our tests on over 100 crystals, our DFT code's and VASP's mean charges of an element differed by 0.01 e in the median, and by about 0.3 e at most, in perchlorates, where our DFT code's match a calculation with all the electrons."}, "notes": ["A Bader charge is not an oxidation state: in a salt it's usually smaller, and in an alloy it also counts how the atoms share the space.", "Our own script averages the atoms' charges, and gives any maximum of the density on a bond between two like atoms of a non-metal or metalloid to those atoms.", "Electrons between the atoms, as in an electride, count as an atom's unless the density has a maximum there.", "The values leave out spin–orbit coupling.", "The remaining notes are on the crystal's structure and ground state.", "Without a U, r²SCAN can turn an insulating sulfide or selenide with moments into a metal, as r²SCAN did GaV₄S₈ in our tests, though most such metals had no gap in HSE06 either.", "r²SCAN can give a metal moments that are too large, or that the real one lacks, and can choose the wrong order."], "caution": "The crystal's structure or ground state is in some doubt; see the notes after the results.", "structure": {"cell": {"a": 3.501, "c": 18.027}, "sites": [["Ti", "2c", "1/3", "2/3", 0.25], ["Sn", "2a", 0, 0, 0], ["Se", "4e", 0, 0, 0.1623]], "relaxed_in": "r²SCAN", "starting_structure": "a calculated one from the Alexandria database"}, "values": {"mean_charges_e": {"Ti": 1.58, "Sn": 0.37, "Se": -0.97}, "mean_basin_volumes_Å3": {"Ti": 10.2, "Sn": 30.7, "Se": 27.4}}, "ground_state": {"method": "r²SCAN", "program": "our DFT code", "energy_above_hull_meV_per_atom": 85, "magnetic_order": "ferromagnetic", "kind_of_order_is_decided_in_this_method": false}, "notes_on_the_results": {"notes": ["The remaining notes are on the crystal's structure and ground state.", "The magnetic order is undecided, since the lowest states are too close to rank with confidence."]}, "run_times": {"this_property": ["Our DFT code, r²SCAN single point with Bader charges (8 atoms, 784 k-points, spin-polarised): 19 s on 16 vCPUs (Intel Xeon)."]}}